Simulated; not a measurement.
{"formula": "Cu6CoF12", "space_group": "P-1", "property": "magnetic moments under pressure", "method": {"name": "r²SCAN+U (U = 2.3 eV on Co), from cells of slightly less and more volume with the shape and atoms relaxed, at 0 K", "program": "dft", "known_error": "In our tests of r²SCAN on three strongly magnetic metals, the net moment's fall with pressure was within 12% of the measured one in two of them, but three times too small in YFe₂, and in 29 crystals whose d ln m/d ln V was 1 or more, another meta-GGA found no magnetic order in half, and typically differed by a factor of two in the rest."}, "notes": ["The remaining notes are on the crystal's structure and ground state.", "r²SCAN+U can choose the wrong magnetic order, or give one to a crystal that really has none."], "caution": "The crystal's structure or ground state is in some doubt; see the notes after the results.", "values": {"log_moment_slope_with_log_volume": 0.06, "hydrostatic_bulk_modulus_GPa": 75.3}, "structure": {"cell": {"a": 6.057, "b": 6.104, "c": 6.295, "alpha": 99.34, "beta": 101.53, "gamma": 97.83}, "sites": [["Cu", "2i", 0.1545, 0.573, 0.3288], ["Cu", "2i", 0.2613, 0.076, 0.6017], ["Cu", "2i", 0.3861, 0.6761, 0.8905], ["Co", "1a", 0, 0, 0], ["F", "2i", 0.0519, 0.683, 0.8835], ["F", "2i", 0.1272, 0.3444, 0.5845], ["F", "2i", 0.1881, 0.9724, 0.2898], ["F", "2i", 0.3039, 0.1109, 0.9181], ["F", "2i", 0.3587, 0.7764, 0.6057], ["F", "2i", 0.3999, 0.5604, 0.1709]], "relaxed_in": "r²SCAN+U (U = 2.3 eV on Co)", "starting_structure": "a calculated one from the Alexandria database"}, "ground_state": {"method": "r²SCAN+U", "program": "dft", "energy_above_hull_meV_per_atom": 63, "magnetic_order": "ferrimagnetic", "kind_of_order_is_decided_in_this_method": false}, "notes_on_the_results": {"notes": ["With 2% less and more volume (steps of 0.02 in ln V), and the shape and atoms relaxed, in the same magnetic order, the pressure changes by +1.59 and −1.42 GPa, which is a bulk modulus of 75.3 GPa. Each 1% of volume changes a by 0.40%, b by 0.47% and c by 0.18%, and the angles too.", "The integral of the spin density's size, which is 0.37 μB per atom, changes by −0.13% when squeezed and by +0.12% when stretched, so d ln m/d ln V is 0.06. The net moment doesn't change.", "The remaining notes are on the crystal's structure and ground state.", "The magnetic order is undecided, since the lowest states are too close to rank with confidence.", "The ground state's Fermi level lies about 0.3 eV above a gap of about 0.6 eV, with 2 electrons between them for every 19 atoms.", "The crystal comes out as a metal with its U, which suits insulators: a U favours moments, and an order of charges or orbitals that would open a gap can be missed."]}, "run_times": {"this_property": ["r²SCAN+U relaxation in a fixed cell, 9 runs (19 atoms, 420 k-points, spin-polarised): from 2.0 min (2 steps) to 5.7 min (5 steps) on 16 vCPUs (AMD EPYC), summing to 39 min."]}}